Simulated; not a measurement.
{"formula": "SrCuO2", "space_group": "P4/mmm", "property": "band gap", "method": {"name": "HSE06, without phonons or spin–orbit coupling", "program": "dft", "known_error": "In our tests on nine magnetic oxides of copper, HSE06's gap was always wider than the measured one, by 1.4 eV on average."}, "notes": ["Whether the gap is direct is judged in the zone of the magnetic cell, which is twice as large as the crystal's primitive cell and folds its bands.", "The remaining notes are on the crystal's structure and ground state.", "r²SCAN can choose the wrong magnetic order, or give one to a crystal that really has none."], "structure": {"cell": {"a": 3.91, "c": 3.444}, "sites": [["Sr", "1a", 0, 0, 0], ["Cu", "1d", 0.5, 0.5, 0.5], ["O", "2e", 0, 0.5, 0.5]], "relaxed_in": "r²SCAN", "starting_structure": "a guess, made by putting other elements into another crystal's structure, and relaxing or resizing it with learned potentials"}, "values": {"band_gap_eV": 2.16, "gap_type": "indirect", "least_direct_gap_eV": 2.71, "sizes_of_the_largest_moments_within_atomic_spheres_μB": {"Cu": 0.64}}, "measured": ["Measured on SrCuO2 (Cmcm): band gap 1.42 eV (single crystal, 300 K, polarized absorption).", "Measured on SrCuO2 (Cmcm): optical gap 1.42 eV (roughly, for light polarised along the Cu–O chains, at 300 K, by optical absorption and photoreflectance, on a single crystal).", "Measured on SrCuO2 (phase not stated): optical gap 1.8 eV (charge-transfer gap).", "Measured on SrCuO2 (phase not stated): optical gap 1.8 eV."], "ground_state": {"method": "r²SCAN", "program": "dft", "energy_above_hull_meV_per_atom": 9, "band_gap_eV": 0.1, "magnetic_order": "antiferromagnetic"}, "notes_on_the_results": {"notes": ["The remaining notes are on the crystal's structure and ground state.", "The crystal's relaxation began in space group C2/m with 8 atoms in the primitive cell, and ended within 0.03 Å of the higher symmetry of space group P4/mmm.", "The crystal lies 9 meV per atom above another structure of this formula, one from the Materials Project in space group Cmcm."]}, "run_times": {"this_property": ["HSE06 single point with band energies, 2 runs (8 atoms, 75 k-points, bands at 3 k-points, spin-polarised): 15 to 28 s each on 16 vCPUs (AMD EPYC)."]}}